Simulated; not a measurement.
{"formula": "La2WO6", "space_group": "P2_1/c", "property": "refractive index and optical absorption", "method": {"name": "r²SCAN by independent particles, moved to HSE06's gap, without excitons, local fields, phonons or spin–orbit coupling", "program": "dft", "known_error": "In our tests on 54 crystals with direct gaps over 1.2 eV, it missed the refractive index measured below the gap by 3% on average, while Abbe numbers were about a quarter too high, and absorption near the edge was often only half the measured."}, "notes": ["If p, d or f levels of W form a band edge, spin–orbit coupling mixes them, which can brighten a weak or forbidden transition, though not one that parity forbids, and can shrink the spread between polarisations. r²SCAN misplaces the f levels of La, so the transitions from or to them are unreliable.", "The onsets share the error of HSE06's gap. In our tests on 35 oxides of early transition metals to which it gave over 4 eV, HSE06's gap was always wider than the measured one, mostly an edge of absorption, by 1.0 eV on average.", "The remaining notes are on the crystal's structure and ground state.", "In a wide-gap oxide of Ti, V, Nb, Ta, Mo or W, the gap in r²SCAN is typically 0 to 15% below the measured edge of absorption, by our tests."], "caution": "Some of these results are doubtful; see the notes after them.", "values": {"refractive_index_at_long_wavelengths": 2.06, "electronic_permittivity": 4.26, "refractive_index_at_589_nm": 2.12, "refractive_index_at_589_nm_by_polarisation": {"at 4° from c": 2.08, "nearly perpendicular to the bc plane": 2.12, "along b": 2.15}, "birefringence_at_long_wavelengths": 0.058, "birefringence_at_589_nm": 0.064, "abbe_number": 28, "onset_of_direct_absorption_at_1_per_μm_eV": 4.9, "onset_above_band_gap_eV": 0.3, "onset_of_direct_absorption_at_10_per_μm_eV": 5.19, "direct_absorption_at_589_nm_per_μm": 0, "efficiency_of_an_ideal_solar_cell_0.5_μm_thick_by_direct_absorption_percent": 0.0}, "structure": {"cell": {"a": 5.6, "b": 6.224, "c": 9.266, "beta": 121.77}, "sites": [["La", "4e", 0.2873, 0.0818, 0.7529], ["W", "2a", 0, 0, 0], ["O", "4e", 0.084, 0.0656, 0.2234], ["O", "4e", 0.216, 0.7386, 0.0808], ["O", "4e", 0.3331, 0.1518, 0.0477]], "relaxed_in": "r²SCAN", "starting_structure": "a calculated one from the Alexandria database"}, "ground_state": {"method": "r²SCAN", "program": "dft", "energy_above_hull_meV_per_atom": 61, "magnetic_order": "none"}, "notes_on_the_results": {"notes": ["Every transition is moved up by 1.10 eV, which makes the least direct gap 4.73 eV, as in HSE06. The band gap in HSE06 is 4.60 eV, and without phonons nothing is absorbed between the two.", "The transition across r²SCAN's least direct gap, at Γ, is forbidden or nearly so: its Kane energy 2|p|²/m is under 0.01 eV. The first transition at that point whose mean Kane energy is 1 eV or more lies 0.83 eV higher.", "Some polarisation reaches 1 per μm at 4.87 eV, and at 5.01 eV all of them do, a spread of 0.14 eV. The first polarisation lies along b and the last at 9° from a, 90° apart.", "Up to 12 eV, the mean ε₂, smoothed by 0.1 eV, has peaks of 7.8 at 5.9 eV and 5.3 at 10.8 eV.", "Spin–orbit coupling, which is left out, narrows the least direct gap by 0.05 eV, and may move the onsets by as much.", "The remaining notes are on the crystal's structure and ground state.", "The crystal lies 61 meV per atom above another structure of this formula, one from the Materials Project in space group P2_12_12_1."]}, "run_times": {"this_property": ["HSE06 single point with band energies (18 atoms, 24 k-points, bands at 5 k-points): 16 s on 16 vCPUs (AMD EPYC).", "r²SCAN single point with independent-particle optics (18 atoms, 60 k-points, 188 bands, k·p interpolation between the k-points): 1.9 min on 4 vCPUs (AMD EPYC).", "r²SCAN single point with independent-particle optics (18 atoms, 60 k-points, 1 k-point for the optics, 91 empty bands): 30 s on 4 vCPUs (AMD EPYC).", "Together these used 14 vCPU-minutes."]}}